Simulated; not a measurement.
{"formula": "KAsO3", "space_group": "P-1", "property": "spin–orbit splittings at the band edges", "method": {"name": "r²SCAN with spin–orbit coupling", "program": "dft", "known_error": "In our tests on 11 semiconductors with no atom heavier than tellurium, r²SCAN's split-off energies were typically 5% under the measured ones (in Carrier and Wei, arXiv:cond-mat/0403409), while its gaps are usually too narrow, and its spin splittings have had only one test against measurement (Sakano et al., arXiv:1205.3005)."}, "notes": ["The bands, and so the gap, were made self-consistent with spin–orbit coupling, with no atom moved.", "The crystal has an inversion, which with time reversal keeps every level twofold, so no band's spins are split.", "Coordinates of k are in the reciprocal axes of the conventional cell.", "The remaining notes are on the crystal's structure and ground state.", "The gap in r²SCAN is typically 20 to 30% too narrow, by our tests."], "structure": {"cell": {"a": 7.573, "b": 7.58, "c": 10.319, "alpha": 85.38, "beta": 68.82, "gamma": 73.02}, "sites": [["K", "2i", 0.0897, 0.3977, 0.1609], ["K", "2i", 0.2451, 0.2617, 0.4985], ["K", "2i", 0.2703, 0.949, 0.837], ["As", "2i", 0.1687, 0.8604, 0.2059], ["As", "2i", 0.2698, 0.7631, 0.4765], ["As", "2i", 0.4751, 0.4794, 0.7983], ["O", "2i", 0.0013, 0.7493, 0.2433], ["O", "2i", 0.1143, 0.6407, 0.5442], ["O", "2i", 0.1445, 0.0416, 0.1091], ["O", "2i", 0.1922, 0.9268, 0.3588], ["O", "2i", 0.2409, 0.5401, 0.8941], ["O", "2i", 0.3327, 0.8797, 0.5708], ["O", "2i", 0.4099, 0.7139, 0.122], ["O", "2i", 0.403, 0.3653, 0.2376], ["O", "2i", 0.4987, 0.6267, 0.3581]], "relaxed_in": "r²SCAN", "starting_structure": "a measured one from the Crystallography Open Database"}, "values": {"r²SCAN_gap_without_the_coupling_eV": 4.17, "r²SCAN_gap_with_the_coupling_eV": 4.17, "valence_top_at": "near k = (0.13, −0.13, 0.29)", "conduction_bottom_at": "Γ", "valence_spin_splitting_meV": 0, "valence_spin_splitting_coefficient_α_eV_Å": 0, "conduction_spin_splitting_meV": 0, "conduction_spin_splitting_coefficient_α_eV_Å": 0}, "ground_state": {"method": "r²SCAN", "program": "dft", "energy_above_hull_meV_per_atom": 0, "magnetic_order": "none"}, "notes_on_the_results": {"notes": ["Without the coupling, neither edge is a threefold level that lies clear of the other bands, so no split-off energy is given."]}, "run_times": {"this_property": ["r²SCAN+SOC single point with band energies (30 atoms, 18 k-points, with a search for the band edges over many further k-points): 38 s on 16 vCPUs (AMD EPYC)."]}}